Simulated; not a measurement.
{"formula": "GaAlO3", "space_group": "Pna2_1", "property": "Pockels effect", "method": {"name": "r²SCAN perturbation theory for χ⁽²⁾, the Raman tensors, the Born charges and the vibrations at Γ, in a clamped cell at 0 K and at low optical frequency", "program": "The DFT code for χ⁽²⁾, the Raman tensors and the refractive indices for the vibrations, the Born charges and the clamped permittivity for the crystal's structure, with our own scripts for combining those by Veithen, Gonze and Ghosez's formula", "known_error": "In our tests on ten bulk crystals with gaps over 1.5 eV in r²SCAN, a main entry was typically 16% from the measured one and 0.6 to 1.3 times it, but three or four times off against films of AlN and GaN, and other entries were rougher."}, "notes": ["r is in Voigt's notation, with x, y and z along a, b and c. Symmetry gives the entries that aren't listed, and all change sign in the inverted crystal.", "Each largest value is over all polarisations of the light and directions of the field. The field's sense, which isn't given, is the one that makes r positive, and its parts' signs follow that.", "A field E changes the refractive index n by −n³rE/2.", "The remaining notes are on the crystal's structure and ground state.", "The gap in r²SCAN is typically 20 to 30% too narrow, by our tests."], "structure": {"cell": {"a": 4.94, "b": 8.513, "c": 9.063}, "sites": [["Ga", "4a", 0.1811, 0.1495, 0], ["Ga", "4a", 0.1848, 0.8421, 0.1862], ["Al", "4a", 0.1787, 0.4659, 0.2016], ["Al", "4a", 0.1888, 0.1576, 0.4093], ["O", "4a", 0.0175, 0.6793, 0.0592], ["O", "4a", 0.0301, 0.3359, 0.0597], ["O", "4a", 0.0372, 0.0126, 0.5605], ["O", "4a", 0.1491, 0.8308, 0.8223], ["O", "4a", 0.1511, 0.5073, 0.7909], ["O", "4a", 0.1685, 0.155, 0.7954]], "relaxed_in": "r²SCAN", "starting_structure": "a calculated one from the Materials Project"}, "values": {"largest_r_pm_per_V": 0.82, "largest_n3r_pm_per_V": 5.28, "largest_n3r_over_the_permittivity_along_the_field_pm_per_V": 0.37, "of_the_largest_r": {"light_polarised": "along b", "field": "along c", "electrons_part_pm_per_V": 0.1, "ions_part_pm_per_V": 0.71, "clamped_permittivity_along_the_field": 14.4, "vibrations_that_give_most": [{"frequency_cm-1": 141, "part_pm_per_V": 0.33, "kinetic_energy": "73% on Ga and 22% on O"}, {"frequency_cm-1": 222, "part_pm_per_V": 0.32, "kinetic_energy": "49% on O, 35% on Ga and 17% on Al"}]}, "r_pm_per_V": {"r23": -0.82, "r33": -0.34, "r42": -0.18, "r13": -0.11, "r51": 0.06}, "electrons_parts_pm_per_V": {"r23": -0.1, "r33": 0.23, "r42": -0.11, "r13": 0.03, "r51": 0.03}, "ions_parts_pm_per_V": {"r23": -0.71, "r33": -0.57, "r42": -0.07, "r13": -0.14, "r51": 0.03}, "refractive_indices_for_light_polarised": {"along a": 1.87, "along b": 1.864, "along c": 1.839}}, "ground_state": {"method": "r²SCAN", "program": "dft", "energy_above_hull_meV_per_atom": 30, "magnetic_order": "none"}, "notes_on_the_results": {"notes": ["The electrons' response keeps r²SCAN's own gap, which is about 4.2 eV on its k-mesh, though a mesh can miss the band edges. The cell is clamped, as above its acoustic resonances, so the part that a piezoelectric strain adds is left out.", "The product n³r is largest for about the same light and field as r.", "The ratio of n³r to the clamped permittivity along the field is largest for about the same light and field as r.", "The structure was relaxed with older ones. The vibrations and the Born charges have the older ones too."]}, "run_times": {"this_property": ["r²SCAN DFPT Γ-point phonons, permittivity and Born charges with their ground state (40 atoms, 24 k-points, further k-points of its own for the field's response): 2.5 min on 16 vCPUs (AMD EPYC).", "r²SCAN DFPT Raman tensors and χ⁽²⁾ with their ground state (40 atoms, 16 k-points, further k-points of its own for the field's response): 7.7 min on 16 vCPUs (Intel Xeon).", "Together these used 2.7 vCPU-hours."]}}